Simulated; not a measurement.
{"material": "amorphous Si₅₉Zn₂₂Al₁₉ oxide", "family": "silicate glasses and oxynitrides", "design": {"base": "Si", "second": "Al", "second_percent": 19, "third": "Zn", "third_percent": 22, "fourth": null, "fourth_percent": 0, "nitrogen": 0}, "nominal_atomic_percent": {"Al": 7.08, "O": 62.76, "Si": 21.97, "Zn": 8.19}, "method": "One cell of this glass, which learned potentials quenched from the melt and DFT then relaxed. One cell's values scatter about the glass's. Springs kept the hot anions from pairing. So fast a quench leaves more disorder than a real glass has, and the composition may really crystallise or unmix. VASP then calculated the cells in r²SCAN+rVV10 at one k-point, without spin. A cell counts as relaxed if no force is over 0.15 eV/Å. A learned potential proposes how the ions follow a strain or a field, and directions in which it slides are pinned. That can leave one cell's modulus a fifth too high. The moduli are Voigt's averages, an upper bound. Neighbours are counted within 1.32 times the cation's usual distance to its three nearest anions, and their means are over the cations. The mean bond length averages each kind of bond's median. The formation energy is from the elements' crystals and molecules, whose runs had their own cutoff and k-meshes, with no correction. The electrons' responses are plain r²SCAN's. The spectrum is of independent electrons on a finer mesh, with the empty bands raised by HSE06's shift. Tauc's line is fitted where α is 30,000 to 200,000 per cm, and no gap is given where it ends well below the cells' lowest transitions. The index is at 633 nm, from ε∞ in a finite field, with that spectrum's dispersion.", "check_against_measurements": {"summary": "Against measurements on dense films and bulk glasses of oxides and oxynitrides, this method's mean error, and its root-mean-square error in a change, were: density 1% low and 5% (45 cases); Young's modulus 18% low and 21% (29 cases); index 1% high and 3% (34 cases); dielectric constant κ 3% low and 37% (76 cases); Tauc gap 13% low and 23% (31 cases, and 1 with no value). Over amorphous materials of all sorts, they were 1% high and 2% for 50 bond lengths, and 1% high and 13% for 53 coordination numbers. No formation energy or thermal conductivity was compared.", "properties": {"density": {"bar": "met", "least_change_taken_as_resolved": "12%"}, "Young's modulus": {"bar": "missed, with an error in a change of 21% (23% among films), against a bar of 11% and 64% for predicting no change", "least_change_taken_as_resolved": "26%"}, "refractive index": {"bar": "missed, with an error in a change of 4.1% among films, against a bar of 3.5% and 19% for predicting no change", "least_change_taken_as_resolved": "7%"}, "dielectric constant κ": {"bar": "missed, with an error in a change of 37% (45% among films), against a bar of 15% and 90% for predicting no change", "least_change_taken_as_resolved": "57%"}, "Tauc gap": {"bar": "missed, with an error in a change of 23%, against a bar of 9% and 39% for predicting no change", "least_change_taken_as_resolved": "26%"}, "mean bond length": {"bar": "missed, with an error in a change of 2.7% among films, against a bar of 2% and 22% for predicting no change", "least_change_taken_as_resolved": "4%"}, "mean coordination number": {"bar": "missed, with an error in a change of 13% (15% among films), against a bar of 10% and 69% for predicting no change", "least_change_taken_as_resolved": "17%"}}}, "atoms_in_the_cell": {"Al": 8, "O": 64, "Si": 22, "Zn": 8}, "density_g_per_cm3": 2.851, "youngs_modulus_gpa": 82.633, "mean_coordination": 4.105, "mean_bond_length_angstrom": 1.747, "formation_energy_ev_per_atom": -2.794, "static_dielectric_constant": 5.733, "refractive_index": 1.563, "tauc_gap_ev": 4.84, "bulk_modulus_gpa": 52.02, "shear_modulus_gpa": 33.448, "electronic_dielectric_constant": 2.411, "hse06_gap_between_levels_at_gamma_ev": 4.803, "failures": [], "structure_from_the_learned_potential": {"cubic_cell_side_angstrom": 11.163, "positions_angstrom": {"Al": [[2.024, 0.313, 7.853], [4.395, 9.749, 1.885], [10.646, 4.407, 5.262], [0.792, 5.905, 2.603], [1.178, 8.649, 6.472], [6.42, 0.877, 3.169], [1.871, 3.616, 0.622], [5.866, 6.693, 1.143]], "O": [[6.002, 10.48, 2.272], [5.024, 6.29, 7.064], [6.545, 8.3, 0.889], [6.845, 6.253, 8.992], [6.07, 6.22, 2.788], [7.262, 2.146, 9.287], [9.098, 7.543, 7.578], [2.005, 4.745, 10.522], [4.092, 8.586, 3.105], [1.806, 4.556, 2.064], [8.058, 1.348, 3.327], [4.374, 4.119, 2.863], [3.868, 6.151, 4.225], [2.558, 1.664, 6.837], [0.448, 3.355, 6.382], [9.35, 3.449, 4.483], [8.557, 4.422, 9.832], [9.568, 10.079, 9.864], [10.223, 1.109, 5.004], [2.975, 2.038, 3.327], [0.538, 5.083, 4.14], [0.411, 10.011, 5.719], [5.423, 2.867, 7.538], [2.536, 3.774, 8.187], [2.039, 6.396, 8.516], [8.036, 2.709, 6.777], [2.672, 10.022, 7.076], [0.773, 8.697, 8.241], [4.785, 7.914, 9.254], [4.334, 5.298, 9.344], [0.323, 0.532, 7.885], [9.093, 7.749, 4.98], [9.028, 2.314, 0.211], [2.802, 8.362, 5.334], [3.343, 2.554, 0.786], [6.024, 4.58, 4.905], [2.385, 8.34, 10.304], [6.628, 0.481, 7.317], [1.75, 7.294, 3.071], [10.696, 6.189, 1.457], [10.245, 8.692, 0.858], [7.713, 8.782, 3.147], [6.687, 5.444, 0.283], [3.004, 3.972, 5.678], [0.039, 7.168, 10.137], [8.8, 6.858, 10.764], [10.392, 2.081, 2.516], [0.572, 2.504, 0.308], [2.962, 0.782, 9.332], [3.302, 10.879, 4.604], [9.816, 10.04, 3.799], [4.251, 7.116, 0.579], [5.919, 0.675, 4.795], [9.457, 5.414, 6.062], [0.233, 7.22, 6.122], [0.983, 0.179, 3.493], [7.745, 10.006, 5.521], [8.239, 10.379, 1.03], [5.156, 9.737, 6.118], [9.842, 2.255, 8.931], [3.134, 11.029, 1.968], [4.253, 9.743, 0.116], [10.611, 0.243, 0.536], [5.468, 1.866, 2.158]], "Si": [[10.994, 10.854, 4.534], [10.423, 1.863, 0.926], [9.797, 7.023, 6.254], [7.706, 5.735, 10.265], [1.349, 7.628, 9.314], [5.279, 6.473, 8.616], [8.643, 2.823, 9.858], [5.2, 5.295, 3.698], [10.233, 7.148, 0.292], [6.387, 10.818, 5.924], [8.595, 9.148, 4.424], [2.742, 5.085, 9.183], [6.864, 2.067, 7.691], [2.559, 0.456, 3.387], [9.648, 10.082, 0.327], [7.185, 9.415, 1.787], [3.982, 8.24, 10.632], [2.053, 3.197, 6.713], [9.413, 1.988, 3.8], [4.11, 2.647, 2.233], [3.597, 9.794, 5.762], [3.112, 7.556, 3.837]], "Zn": [[3.981, 2.123, 8.46], [10.564, 0.552, 9.486], [2.392, 4.271, 3.9], [3.233, 0.468, 0.022], [7.811, 4.252, 5.583], [4.798, 4.53, 6.473], [10.239, 1.915, 7.034], [9.885, 8.639, 8.732]]}}, "structure_relaxed_by_dft": {"cubic_cell_side_angstrom": 11.152, "positions_angstrom": {"Al": [[2.02, 0.304, 7.855], [4.387, 9.74, 1.883], [10.629, 4.393, 5.252], [0.787, 5.897, 2.596], [1.184, 8.634, 6.474], [6.414, 0.867, 3.159], [1.87, 3.616, 0.613], [5.851, 6.691, 1.132]], "O": [[5.992, 10.459, 2.283], [5.009, 6.295, 7.034], [6.534, 8.293, 0.877], [6.833, 6.261, 8.97], [6.066, 6.23, 2.778], [7.264, 2.138, 9.283], [9.109, 7.481, 7.613], [2.005, 4.744, 10.504], [4.089, 8.578, 3.103], [1.814, 4.558, 2.055], [8.054, 1.323, 3.315], [4.387, 4.123, 2.85], [3.868, 6.144, 4.224], [2.549, 1.653, 6.83], [0.442, 3.343, 6.363], [9.332, 3.441, 4.473], [8.544, 4.425, 9.811], [9.555, 10.084, 9.856], [10.203, 1.097, 5.009], [2.982, 2.044, 3.33], [0.529, 5.076, 4.131], [0.405, 9.984, 5.713], [5.422, 2.866, 7.533], [2.532, 3.772, 8.171], [2.036, 6.398, 8.494], [8.035, 2.7, 6.771], [2.67, 10.002, 7.075], [0.765, 8.703, 8.237], [4.772, 7.917, 9.233], [4.331, 5.301, 9.318], [0.316, 0.515, 7.878], [9.099, 7.754, 5.003], [9.016, 2.322, 0.226], [2.798, 8.347, 5.33], [3.335, 2.554, 0.785], [6.029, 4.58, 4.897], [2.375, 8.34, 10.291], [6.618, 0.475, 7.313], [1.746, 7.281, 3.07], [10.675, 6.172, 1.456], [10.241, 8.683, 0.854], [7.712, 8.753, 3.14], [6.664, 5.441, 0.267], [3.002, 3.964, 5.665], [0.037, 7.15, 10.128], [8.78, 6.858, 10.753], [10.391, 2.076, 2.526], [0.572, 2.506, 0.31], [2.96, 0.783, 9.33], [3.295, 10.869, 4.613], [9.813, 10.025, 3.777], [4.238, 7.115, 0.573], [5.906, 0.685, 4.788], [9.44, 5.398, 6.053], [0.245, 7.196, 6.135], [0.982, 0.194, 3.501], [7.744, 10.01, 5.503], [8.23, 10.368, 1.038], [5.159, 9.717, 6.105], [9.849, 2.27, 8.936], [3.135, 11.021, 1.976], [4.247, 9.742, 0.115], [10.604, 0.246, 0.542], [5.463, 1.856, 2.147]], "Si": [[10.982, 10.838, 4.533], [10.413, 1.865, 0.935], [9.796, 7.0, 6.266], [7.691, 5.738, 10.243], [1.338, 7.624, 9.302], [5.269, 6.48, 8.589], [8.638, 2.826, 9.857], [5.203, 5.299, 3.69], [10.217, 7.137, 0.29], [6.38, 10.811, 5.915], [8.592, 9.137, 4.415], [2.737, 5.086, 9.163], [6.861, 2.059, 7.687], [2.561, 0.46, 3.392], [9.637, 10.073, 0.331], [7.174, 9.4, 1.788], [3.972, 8.244, 10.613], [2.047, 3.187, 6.698], [9.399, 1.975, 3.802], [4.112, 2.65, 2.229], [3.596, 9.776, 5.76], [3.109, 7.547, 3.835]], "Zn": [[3.968, 2.125, 8.443], [10.582, 0.573, 9.504], [2.383, 4.267, 3.894], [3.258, 0.493, 0.032], [7.804, 4.248, 5.578], [4.791, 4.515, 6.461], [10.223, 1.903, 7.037], [9.863, 8.651, 8.721]]}}, "run_times": ["melt and quench on the learned potential PET-MAD-S 1.6 (with VASP's single points, to correct its pressure), 6 runs (97 to 102 atoms): 3,173 to 7,192 s each on 4 vCPUs (AMD EPYC, Intel Xeon).", "r²SCAN+rVV10 relaxation in VASP, 6 runs (97 to 102 atoms): 665 to 2,712 s each on 16 vCPUs (AMD EPYC).", "r²SCAN response to a field in VASP, 4 runs (97 to 102 atoms): 863 to 2,406 s each on 16 vCPUs (AMD EPYC, Intel Xeon).", "r²SCAN response to a field in VASP (again, by damped steps, as the Born charges had missed their sum rule), 3 runs (97 to 102 atoms): 1,910 to 2,730 s each on 16 vCPUs (AMD EPYC).", "r²SCAN+rVV10 force constants in VASP, 4 runs (97 to 102 atoms): 884 to 1,217 s each on 16 vCPUs (AMD EPYC).", "r²SCAN+rVV10 elastic constants in VASP, 6 runs (97 to 102 atoms): 1,546 to 3,375 s each on 16 vCPUs (AMD EPYC).", "HSE06 levels in VASP, 4 runs (97 to 102 atoms): 150 to 351 s each on 16 vCPUs (AMD EPYC).", "r²SCAN optical spectrum in VASP, 4 runs (97 to 102 atoms): 478 to 1,034 s each on 16 vCPUs (AMD EPYC, Intel Xeon)."]}